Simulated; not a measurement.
{"formula": "Bi4Se5S", "space_group": "C2/m", "property": "infrared spectrum", "method": {"name": "r²SCAN+rVV10, from the harmonic vibrations at Γ and the Born charges, with the response to a field in r²SCAN", "program": "dft", "known_error": "In our tests of r²SCAN on 200 measured infrared and Raman lines of 41 crystals, half of the frequencies were within 1.6% and nine in ten within 7%, soft ones worst, but no intensity was compared with a measurement."}, "notes": ["By symmetry, the optical modes are 8Ag + 4Bg, seen in Raman spectra alone; and 5Au + 10Bu, seen in infrared spectra alone.", "Only a few kinds of bond are examined in naming a mode's motion, so it may also stretch others.", "The lines are at their harmonic, transverse frequencies, and a negative one is imaginary. Stability away from Γ wasn't calculated. Intensities are areas, averaged over directions and for a mole of the formula as it's written. A relative one has the largest as 100, and is null where symmetry forbids the line. Brackets give the direction of the field that is absorbed. Only the main shares of the kinetic energy are given.", "The remaining notes are on the crystal's structure and ground state.", "Without spin–orbit coupling, the gap in r²SCAN+rVV10 of a compound of Pb, Bi or Po can be far wider than the real one, as it is in PbTe and Bi₂Te₃.", "With spin–orbit coupling a gap in r²SCAN+rVV10 is usually too narrow, so it needn't be nearer the real one than the gap without."], "caution": "Some of these results are doubtful; see the notes after them.", "structure": {"cell": {"a": 18.18, "b": 4.14, "c": 8.152, "beta": 104.35}, "sites": [["Bi", "4i", 0.1759, 0, 0.591], ["Bi", "4i", 0.485, 0, 0.2377], ["Se", "2a", 0, 0, 0], ["Se", "4i", 0.3333, 0, 0.6702], ["Se", "4i", 0.3331, 0, 0.156], ["S", "2c", 0, 0, 0.5]], "relaxed_in": "r²SCAN+rVV10", "starting_structure": "a calculated one from the Alexandria database"}, "values": {"infrared_active_lines": 15, "strongest_line_cm-1": null, "as_calculated_for_the_unstable_structure": {"strongest_line_cm-1": null, "its_intensity_km_per_mol": null, "total_intensity_km_per_mol": 8467, "highest_polar_longitudinal_frequency_cm-1": 215, "lines": [{"frequency_cm-1": -44, "symmetry": "Bu (⊥ b)", "relative_intensity": 16, "raman_active": false, "kinetic_energy": "Se 86%"}, {"frequency_cm-1": -24, "symmetry": "Au (∥ b)", "relative_intensity": 100, "raman_active": false, "kinetic_energy": "Bi 59%, Se 23%, S 18%"}, {"frequency_cm-1": -20, "symmetry": "Bu (⊥ b)", "relative_intensity": 67, "raman_active": false, "kinetic_energy": "Bi 64%, Se 24%"}, {"frequency_cm-1": 36, "symmetry": "Ag", "relative_intensity": null, "raman_active": true, "kinetic_energy": "Bi 68%, Se 32%"}, {"frequency_cm-1": 43, "symmetry": "Bg", "relative_intensity": null, "raman_active": true, "kinetic_energy": "Bi 72%, Se 28%"}, {"frequency_cm-1": 48, "symmetry": "Ag", "relative_intensity": null, "raman_active": true, "kinetic_energy": "Bi 75%, Se 25%"}, {"frequency_cm-1": 48, "symmetry": "Au (∥ b)", "relative_intensity": 56, "raman_active": false, "kinetic_energy": "Bi 52%, Se 32%, S 16%"}, {"frequency_cm-1": 53, "symmetry": "Bu (⊥ b)", "relative_intensity": 45, "raman_active": false, "kinetic_energy": "Se 48%, Bi 26%, S 26%"}, {"frequency_cm-1": 63, "symmetry": "Bg", "relative_intensity": null, "raman_active": true, "kinetic_energy": "Bi 99%"}, {"frequency_cm-1": 68, "symmetry": "Bu (⊥ b)", "relative_intensity": 0, "raman_active": false, "kinetic_energy": "Bi 74%, Se 26%"}, {"frequency_cm-1": 78, "symmetry": "Ag", "relative_intensity": null, "raman_active": true, "kinetic_energy": "Bi 75%, Se 25%"}, {"frequency_cm-1": 78, "symmetry": "Bg", "relative_intensity": null, "raman_active": true, "kinetic_energy": "Se 71%, Bi 29%", "motion": "stretches Bi–Se"}, {"frequency_cm-1": 79, "symmetry": "Au (∥ b)", "relative_intensity": 11, "raman_active": false, "kinetic_energy": "Se 72%, Bi 22%", "motion": "stretches Bi–Se"}, {"frequency_cm-1": 101, "symmetry": "Bu (⊥ b)", "relative_intensity": 87, "raman_active": false, "kinetic_energy": "Se 55%, Bi 27%, S 18%", "motion": "stretches Bi–Se"}, {"frequency_cm-1": 117, "symmetry": "Ag", "relative_intensity": null, "raman_active": true, "kinetic_energy": "Bi 89%"}, {"frequency_cm-1": 119, "symmetry": "Au (∥ b)", "relative_intensity": 0, "raman_active": false, "kinetic_energy": "Se 100%"}, {"frequency_cm-1": 124, "symmetry": "Bg", "relative_intensity": null, "raman_active": true, "kinetic_energy": "Se 99%"}, {"frequency_cm-1": 127, "symmetry": "Ag", "relative_intensity": null, "raman_active": true, "kinetic_energy": "Se 84%, Bi 16%", "motion": "stretches Bi–Se"}, {"frequency_cm-1": 136, "symmetry": "Bu (⊥ b)", "relative_intensity": 1, "raman_active": false, "kinetic_energy": "Se 88%"}, {"frequency_cm-1": 141, "symmetry": "Ag", "relative_intensity": null, "raman_active": true, "kinetic_energy": "Se 64%, Bi 36%", "motion": "stretches Bi–Se"}, {"frequency_cm-1": 154, "symmetry": "Bu (⊥ b)", "relative_intensity": 7, "raman_active": false, "kinetic_energy": "Se 43%, S 36%, Bi 21%"}, {"frequency_cm-1": 163, "symmetry": "Ag", "relative_intensity": null, "raman_active": true, "kinetic_energy": "Se 86%", "motion": "stretches Bi–Se"}, {"frequency_cm-1": 173, "symmetry": "Bu (⊥ b)", "relative_intensity": 7, "raman_active": false, "kinetic_energy": "Se 63%, Bi 23%", "motion": "stretches Bi–Se"}, {"frequency_cm-1": 177, "symmetry": "Au (∥ b)", "relative_intensity": 4, "raman_active": false, "kinetic_energy": "S 58%, Se 41%"}, {"frequency_cm-1": 188, "symmetry": "Bu (⊥ b)", "relative_intensity": 3, "raman_active": false, "kinetic_energy": "Se 57%, S 26%, Bi 17%", "motion": "stretches Bi–Se"}, {"frequency_cm-1": 188, "symmetry": "Ag", "relative_intensity": null, "raman_active": true, "kinetic_energy": "Se 74%, Bi 26%", "motion": "stretches Bi–Se"}, {"frequency_cm-1": 205, "symmetry": "Bu (⊥ b)", "relative_intensity": 7, "raman_active": false, "kinetic_energy": "S 50%, Se 47%"}]}}, "ground_state": {"method": "r²SCAN+rVV10", "program": "dft", "energy_above_hull_meV_per_atom": 87, "magnetic_order": "none"}, "notes_on_the_results": {"notes": ["The mode at 24i cm⁻¹ would give the strongest line if its frequency were real. The second strongest line, at 101 cm⁻¹, is 87% as strong as the strongest, so a small error could make them change places. No line or strength counts as a value, since the structure is unstable.", "The Born charges, as means over directions and each element's atoms, are 5.82 for Bi, −3.49 for Se and −5.83 for S. A line's dipole needn't follow from the mean Born charges, since their principal values run from 2.08 to 7.62 for Bi, from −8.05 to −0.49 for Se and from −6.55 to −4.41 for S.", "An imaginary frequency means that in r²SCAN+rVV10 the crystal would distort along that vibration. Moving the atoms along the vibration at 44i cm⁻¹ would lower the space group to Cm.", "Spin–orbit coupling closes the gap in r²SCAN+rVV10, so these values, which leave it out, may be far off."]}, "run_times": {"this_property": ["r²SCAN+rVV10 finite-difference Γ-point phonons with their ground state (10 atoms, 135 k-points): 2.8 min on 16 vCPUs (AMD EPYC).", "r²SCAN DFPT permittivity and Born charges with their ground state (10 atoms, 135 k-points, 600-point k-mesh for the density and further k-points of its own for the field's response): 3.2 min on 16 vCPUs (AMD EPYC).", "Together these used 97 vCPU-minutes."]}}